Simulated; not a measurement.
{"formula": "C13H16O", "space_group": "Cc", "property": "band gap", "method": {"name": "HSE06, without phonons or spin–orbit coupling, but for the values that name the coupling", "program": "dft", "known_error": "In our tests on crystals of molecules or rare-gas atoms, HSE06's gap was 2 to 4.6 eV narrower than our G₀W₀'s and 3.8 narrower than one measured band gap, though 0.3 above one edge of absorption."}, "notes": ["HSE06's band edges were sought on its k-mesh, at points where the ground state's bands lie at or near their edges, and where its own levels pointed to a narrower gap. So a place that symmetry doesn't fix is usually taken from those bands, and is only rough.", "Coordinates of k are in the reciprocal axes of the conventional cell."], "structure": {"cell": {"a": 6.865, "b": 28.14, "c": 5.243, "beta": 105.2}, "sites": [["C", "4a", 0, 0.049, 0], ["C", "4a", 0.0202, 0.2749, 0.9018], ["C", "4a", 0.038, 0.1413, 0.7486], ["C", "4a", 0.1562, 0.3105, 0.5703], ["C", "4a", 0.1488, 0.1314, 0.0386], ["C", "4a", 0.1734, 0.2778, 0.774], ["C", "4a", 0.1958, 0.0778, 0.0714], ["C", "4a", 0.321, 0.065, 0.3467], ["C", "4a", 0.3334, 0.1626, 0.1233], ["C", "4a", 0.3518, 0.1958, 0.3257], ["C", "4a", 0.3541, 0.4347, 0.2509], ["C", "4a", 0.3715, 0.3931, 0.137], ["C", "4a", 0.4891, 0.1598, 0.9973], ["H", "4a", 0.0326, 0.2498, 0.062], ["H", "4a", 0.035, 0.0113, 0.9844], ["H", "4a", 0.0466, 0.1401, 0.1615], ["H", "4a", 0.1485, 0.1401, 0.6309], ["H", "4a", 0.2723, 0.3129, 0.4652], ["H", "4a", 0.2323, 0.1991, 0.4253], ["H", "4a", 0.2298, 0.4584, 0.1615], ["H", "4a", 0.2266, 0.0672, 0.4859], ["H", "4a", 0.285, 0.0686, 0.9324], ["H", "4a", 0.304, 0.2546, 0.8337], ["H", "4a", 0.2632, 0.383, -0.0462], ["H", "4a", 0.4096, 0.004, 0.5194], ["H", "4a", 0.4483, 0.0895, 0.4127], ["H", "4a", 0.4279, 0.4489, 0.6641], ["H", "4a", 0.4809, 0.1343, 0.8392], ["H", "4a", 0.4803, 0.3222, 0.2269], ["O", "4a", 0.3947, 0.0175, 0.3438]], "relaxed_in": "r²SCAN+rVV10", "starting_structure": "a measured one from the Crystallography Open Database"}, "values": {"band_gap_eV": 5.02, "gap_type": "indirect", "valence_top_at": "near k = (0.22, 0, −0.44)", "conduction_bottom_at": "zone-boundary point k = (0.5, 0.5, 0)", "least_direct_gap_eV": 5.26, "least_direct_gap_at": "zone-boundary point k = (0.5, 0.5, 0)", "band_gap_with_spin_orbit_eV": 5.02}, "ground_state": {"method": "r²SCAN+rVV10", "program": "dft", "energy_above_hull_meV_per_atom": 136, "band_gap_eV": 4.15, "magnetic_order": "none"}, "notes_on_the_results": {"notes": ["Spin–orbit coupling doesn't change the gap in r²SCAN on this structure, and so is taken not to change HSE06's.", "The remaining notes are on the crystal's structure and ground state.", "Its volume ends 9% smaller than in the measured structure from which it began. The calculation leaves out thermal and zero-point expansion."]}, "run_times": {"this_property": ["HSE06 single point with band energies (60 atoms, 12 k-points, bands at 7 k-points): 43 s on 16 vCPUs (AMD EPYC).", "r²SCAN single point, 2 runs (60 atoms): 9 s (20 k-points) and 22 s (96 k-points) on 16 vCPUs (AMD EPYC).", "r²SCAN single point with band energies, 3 runs (60 atoms, 20 k-points): from 12 s (bands at 30 k-points) to 28 s (bands at 59 k-points) on 16 vCPUs (AMD EPYC), summing to 59 s.", "r²SCAN+SOC single point with band energies (60 atoms, 20 k-points, with a search for the band edges over many further k-points): 1.7 min on 16 vCPUs (AMD EPYC).", "Together these used 62 vCPU-minutes.", "Of these, the runs added for a study of the band edges with spin–orbit coupling (methods run: r²SCAN, r²SCAN+SOC) used 51 vCPU-minutes.", "A calculation may also rest on runs that weren't added for it."]}}